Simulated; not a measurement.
{"formula": "Y5ScIn3", "space_group": "P-62m", "property": "magnetic moments under pressure", "method": {"name": "r²SCAN, from cells of slightly less and more volume with the shape and atoms relaxed, at 0 K", "program": "dft", "known_error": "In our tests of r²SCAN on three strongly magnetic metals, the net moment's fall with pressure was within 12% of the measured one in two of them, but three times too small in YFe₂, and in 29 crystals whose d ln m/d ln V was 1 or more, another meta-GGA found no magnetic order in half, and typically differed by a factor of two in the rest."}, "notes": ["The remaining notes are on the crystal's structure and ground state.", "r²SCAN can give a metal moments that are too large, or that the real one lacks, and can choose the wrong order."], "structure": {"cell": {"a": 9.264, "c": 6.688}, "sites": [["Y", "3f", 0.3081, 0, 0], ["Y", "3g", 0.6688, 0, 0.5], ["Y", "4h", "1/3", "2/3", 0.2401], ["Sc", "2e", 0, 0, 0.2751], ["In", "3f", 0.648, 0, 0], ["In", "3g", 0.3317, 0, 0.5]], "relaxed_in": "r²SCAN", "starting_structure": "a calculated one from the Alexandria database"}, "values": {"log_moment_slope_with_log_volume": -0.08, "hydrostatic_bulk_modulus_GPa": 57.5}, "ground_state": {"method": "r²SCAN", "program": "dft", "energy_above_hull_meV_per_atom": 11, "magnetic_order": "ferromagnetic"}, "notes_on_the_results": {"notes": ["With 2% less and more volume (steps of 0.02 in ln V), and the shape and atoms relaxed, in the same magnetic order, the pressure changes by +1.19 and −1.11 GPa, which is a bulk modulus of 57.5 GPa. Each 1% of volume changes a by 0.30% and c by 0.40%.", "The integral of the spin density's size, which is 0.36 μB per atom, changes by +0.16% when squeezed and by −0.15% when stretched, so d ln m/d ln V is −0.08. The net moment changes by +0.019 and −0.018 μB per formula unit.", "The remaining notes are on the crystal's structure and ground state.", "The crystal's relaxation began in space group P6_3/mcm with 18 atoms in the primitive cell, and didn't keep that symmetry."]}, "run_times": {"this_property": ["r²SCAN relaxation in a fixed cell, 5 runs (36 atoms, 108 k-points, spin-polarised): from 1.9 min (1 step) to 7.5 min (5 steps) on 16 vCPUs (Intel Xeon), summing to 24 min."]}}